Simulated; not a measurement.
{"formula": "W2C", "space_group": "P-31m", "property": "vacancy", "of": {"defect": "W vacancy", "charge": 0}, "method": {"name": "r²SCAN supercell, relaxed in a fixed cell", "program": "dft", "known_error": "In 25 pure metals the vacancy's energy was 0.3 eV from the measured one on average and up to 1.1 eV off; no alloy or metallic compound was checked, and of magnetic compounds only two oxides, whose O vacancies were 0.3 and 0.9 eV too high."}, "notes": ["It is in a supercell of 72 atoms that repeats every 9.5 Å.", "The values leave out spin–orbit coupling."], "caution": "Some of these results are doubtful; see the notes after them.", "structure": {"cell": {"a": 5.226, "c": 4.744}, "sites": [["W", "6k", 0.3321, 0, 0.2476], ["C", "1a", 0, 0, 0], ["C", "2d", "1/3", "2/3", 0.5]], "relaxed_in": "r²SCAN", "starting_structure": "a calculated one from the Open Quantum Materials Database"}, "values": {"formation_energy_with_its_atom_put_in_its_element_eV": 1.4, "the_same_with_no_atom_moved_eV": 2.0, "element_as": "bcc W (space group Im-3m)", "change_of_net_moment_muB": 0.0}, "ground_state": {"method": "r²SCAN", "program": "dft", "energy_above_hull_meV_per_atom": 127, "magnetic_order": "none"}, "notes_on_the_results": {"notes": ["Relaxing moves the nearest atoms: 3 C by 0.10 Å inwards on average.", "The final run's finer k-points raised the vacancy's energy by 0.09 eV, which is included. A learned potential (PET-OMat) gave DFT its first guess, and found no other low minimum by pushing the atoms around this vacancy.", "The crystal lies above a mixture that has elemental W, so W's chemical potential in it may be above the element's, which would raise the energy by as much.", "The remaining notes are on the crystal's structure and ground state.", "Another structure of this formula, one from the Materials Project in space group Pbcn, lies 16 meV per atom below the crystal."]}, "run_times": {"this_property": ["The learned potential PET-OMat, relaxations of a supercell with a vacancy (71 atoms, 1 defect position): 37 s on 16 vCPUs (AMD EPYC).", "r²SCAN relaxation in a fixed cell, 2 runs (3×3×3 k-mesh): 80 s (72 atoms, 5 steps) and 83 s (71 atoms, 6 steps) on 16 vCPUs (AMD EPYC).", "r²SCAN single point, 4 runs (71 atoms): from 48 s (3×3×3 k-mesh) to 4.5 min (192 k-points) on 16 vCPUs, summing to 9.2 min.", "r²SCAN single point, 2 runs (9 atoms): 10 s (6×6×6 k-mesh) and 30 s (1,536 k-points) on 4 vCPUs (AMD EPYC).", "Together these used 3.4 vCPU-hours.", "Its runs, timed or not, include those on the perfect crystal, but not any shared ones behind its element's energy."]}}